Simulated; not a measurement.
{"subject": "A step of wet etching: the Si–Cl bond of Si(SiH₃)₃–Cl, attacked in water by HF₂⁻, with 2 further water molecules", "context": "The cluster is a free molecule that stands for one site of silicon after a halogen's etch, with no lattice to hold it. The etchant is met in buffered and dilute HF. Clusters and etchants are crossed systematically, so this needn't be a workable etch, and one step's rate isn't a film's etch rate.", "cluster_smiles": "[SiH3][Si:1]([SiH3])([SiH3])[Cl:2]", "etchant_smiles": "[F-:3].F", "numbered_atoms": "1 is the centre, 2 leaves it, and 3 or an atom like it attacks. Protons on N, O, S and halogens are free to move, so the names are of the starting forms.", "total_charge": -1, "method": {"search": "A learned potential (OrbMol-v2), with a correction for the solvent that we fitted to DFT, searched at random for the complexes, intermediates and saddles, with protons passing directly or by way of the other molecules. It kept only paths on which the named etchant breaks the named bond, though a water may bind the centre too, and which leave the cluster's other bonds whole. So an attack by another of the molecules, on another bond or on a capping group may be faster. Most of that search ran on a quicker network that we taught to copy the potential, which then refined the lowest. All structures are closed shells, so no path by way of radicals, or of the solid's own electrons and holes, was searched.", "structures_and_vibrations": "B3LYP-D4 in PySCF, in a C-PCM continuum of water with SMD's radii (but at least 2 Å for metals), then converged the lowest candidates, followed each saddle downhill to both its ends by relaxations in short steps, and gave the vibrations, by differences of its forces. Its basis is def2-SVP on H to F, and def2-TZVP on heavier atoms without the main groups' f functions, with diffuse functions on N, chalcogens and halogens. Every structure, vibration and energy here is from DFT or beyond. ", "energies": "Final energies are single points by PySCF, in the def2-TZVPD basis with density fitting, in SMD's continuum of water at 25 °C, with SMD18's radii for Br and I and at least 2 Å for each metal. Elements past Kr have def2's scalar-relativistic core potentials, and there is no other relativity, no spin–orbit coupling and no counterpoise correction. The second continuum is C-PCM, with 1.2 times the van der Waals radii (1.32 Å for H, and at least 2.4 Å for metals) and no surface tensions. The values in a vacuum are on the same structures. There most ions with two or more negative charges don't bind their last electrons, which only the basis holds in. CCSD(T) is a composite estimate of its basis limit in a vacuum, with ωB97M-V's solvation energy added: Hartree–Fock in quadruple zeta, MP2's correlation extrapolated from triple and quadruple zeta (both by PySCF), and Psi4's DLPNO-CCSD(T) less its local MP2 in triple zeta, with its normal cut-offs, but for a tight one on pairs and looser ones on triples. The bases are jun-cc-pV(n+d)Z for H, B to F and Al to Cl, cc-pwCVnZ for the d block, and aug-cc-pwCVnZ less its highest diffuse shell for the heavier p block, with core potentials from Cu on. The d block's outer cores and the heavier p block's d shells are correlated, and other cores are frozen. On 14 small reactions of ours, the local approximation was 0.014 eV (0.6% of their mean size) from canonical CCSD(T) on average, and at most 0.04 eV (3%), and bound every complex a little too weakly.", "charges_and_bond_orders": "Charges, Wiberg's bond orders (both in intrinsic atomic orbitals) and frontier levels are ωB97M-V's in SMD. Atoms are numbered by their lines in that point's own structure, and angles are in degrees.", "free_energies": "A free energy adds to each method's energy the zero-point and thermal terms of a rigid rotor and harmonic oscillator, with Grimme's free-rotor entropy for soft modes, at 1 mol/L. Each state is the lowest arrangement that was found for it, with no symmetry number or entropy of conformers, so values are for one bond. Changes of conformer and of hydrogen bonds, the moves of protons away from an intermediate's centre or within the reactants' and products' complexes, and a metal's uptake of water are all taken to be fast.", "barriers_and_rates": "The barrier is the largest rise in free energy along the path, from the separate reactants, their complex, or any intermediate that is reached before that rise's top. B3LYP-D4, with estimated thermal terms, judges which minima off the path are so reached. But where such a minimum seemed deep enough to raise the barrier, and its way in lay within about 30 kJ/mol of that top, ωB97M-V at 25 °C settles it for all methods. Every method's barrier is along the path that is lowest by ωB97M-V, which needn't be its own lowest. Rates are Eyring's, with no tunnelling or recrossing. The continuum is that of pure water at 25 °C at every temperature, which is a rough stand-in for a hot or concentrated bath, and its own entropy is counted in the energy. Bringing molecules together costs a gas's entropy here, so a barrier from the separate reactants probably grows too fast with temperature, by roughly 15 kJ/mol in 100 K, and these rates give no reliable activation energy."}, "known_errors": "These calculations missed their check against measurements, in every method. On 31 measured rates of molecules in water, ωB97M-V's barriers are 13 kJ/mol (17%) off on average, which is over a hundredfold in rate. It orders 49 of 53 clearly different pairs of molecules' rates rightly, but its differences are about as far off as the measured ones are large. Against 19 etch rates of Si, Ge and their compounds, each taken as one site's barrier, it's 27 kJ/mol (30%) off, and orders only 16 of 21 clear pairs rightly, so it doesn't predict selectivities. Its 22 activation energies are 30 kJ/mol (51%) too low on average. No molecule tested an oxidation, fluoride's attack on Si, or any bond of Si or Ge but Si–O, and nothing tested HfO₂, ZrO₂, a low-k film or any III–V compound but AlN. In our own tests, three new searches in place of the one, with an earlier and less thorough way of following them up, moved 102 barriers by 4 kJ/mol (6%) on average, 13 of them by over 10, and by at most 26. Converging and vibrating the structures again in a triple-zeta basis on every atom moved 21 smaller cases' barriers by 1.2 kJ/mol (1.4%) on average, and by at most 4. The forces leave out the grid's response. Adding it, on a finer grid, moved 34 structures' free energies by 0.3 kJ/mol on average (0.4% of a typical barrier), and by at most 3.", "separate_reactants": {"about": "The zero of every level is the cluster alone at 1 mol/L, and the etchant together with its waters at 1 mol/L, each in the continuum. The etchant's waters are arranged as in a further search, for forms with fewer hydrogen bonds, whose softer vibrations lower the free energy. ", "cluster": {"centre": "Si2", "centre's_charge": 0.22, "centre's_neighbours": [{"atoms": "Si2–Cl5", "group": "Cl, which leaves", "length_ang": 2.128, "bond_order": 0.82, "charge": -0.38, "hydrogen_bonds_accepted": 0}, {"atoms": "Si2–Si1", "group": "SiH₃", "length_ang": 2.348, "bond_order": 0.97, "charge": 0.42, "angle_from_the_leaving_atom": 107}, {"atoms": "Si2–Si3", "group": "SiH₃", "length_ang": 2.348, "bond_order": 0.97, "charge": 0.41, "angle_from_the_leaving_atom": 106}, {"atoms": "Si2–Si4", "group": "SiH₃", "length_ang": 2.348, "bond_order": 0.97, "charge": 0.42, "angle_from_the_leaving_atom": 107}], "highest_filled_eV": -9.617, "lowest_empty_eV": 0.582}, "etchant_with_its_waters": {"molecules": "HF₂⁻ + 2 H₂O", "highest_filled_eV": -11.267, "imaginary_modes_counted_as_real_per_cm": ["16i", "4i"]}}, "mechanism": "associative: the centre takes a new group, and the bond breaks afterwards", "lowest_path_found": [{"point": "the reactants' complex", "molecules": "Si₄H₉Cl + HF₂⁻ + 2 H₂O", "free_energy_at_25_C_kJ_per_mol": {"ωB97M-V": 24.9, "PBE0-D3(BJ)": 34.9, "r²SCAN-D4": 27.0, "LC-ωPBE-D3(BJ)": 34.4, "CCSD(T)": 33.8, "ωB97M-V in C-PCM": 26.8}, "energy_without_thermal_terms_by_ωB97M-V_kJ_per_mol": -43.2, "centre": "Si2", "centre's_charge": 0.26, "centre's_neighbours": [{"atoms": "Si2–Cl5", "group": "Cl, which leaves", "length_ang": 2.183, "bond_order": 0.72, "charge": -0.45, "hydrogen_bonds_accepted": 0}, {"atoms": "Si2–Si1", "group": "SiH₃", "length_ang": 2.344, "bond_order": 0.97, "charge": 0.42, "angle_from_the_leaving_atom": 104}, {"atoms": "Si2–Si3", "group": "SiH₃", "length_ang": 2.342, "bond_order": 0.97, "charge": 0.43, "angle_from_the_leaving_atom": 104}, {"atoms": "Si2–Si4", "group": "SiH₃", "length_ang": 2.344, "bond_order": 0.97, "charge": 0.43, "angle_from_the_leaving_atom": 103}]}, {"point": "saddle 1", "what": "Between the two ends of its descents, Si2–F6 forms.", "unstable_mode_per_cm": "52i", "that_mode_mostly_changes": ["Si2–F6"], "free_energy_at_25_C_kJ_per_mol": {"ωB97M-V": 22.9, "PBE0-D3(BJ)": 34.1, "r²SCAN-D4": 27.4, "LC-ωPBE-D3(BJ)": 35.0, "CCSD(T)": 32.5, "ωB97M-V in C-PCM": 23.5}, "energy_without_thermal_terms_by_ωB97M-V_kJ_per_mol": -44.3, "note": "By ωB97M-V, with the thermal terms, it lies under a neighbouring minimum, and so is no barrier from that side.", "centre": "Si2", "centre's_charge": 0.3, "centre's_neighbours": [{"atoms": "Si2–Cl5", "group": "Cl, which leaves", "length_ang": 2.27, "bond_order": 0.61, "charge": -0.52, "hydrogen_bonds_accepted": 0}, {"atoms": "Si2–Si1", "group": "SiH₃", "length_ang": 2.341, "bond_order": 0.97, "charge": 0.42, "angle_from_the_leaving_atom": 99}, {"atoms": "Si2–Si3", "group": "SiH₃", "length_ang": 2.341, "bond_order": 0.97, "charge": 0.42, "angle_from_the_leaving_atom": 98}, {"atoms": "Si2–Si4", "group": "SiH₃", "length_ang": 2.341, "bond_order": 0.98, "charge": 0.42, "angle_from_the_leaving_atom": 93}, {"atoms": "Si2–F6", "group": "F", "length_ang": 2.168, "bond_order": 0.19, "charge": -0.61, "hydrogen_bonds_accepted": 2, "angle_from_the_leaving_atom": 179}], "other_imaginary_modes_counted_as_real_per_cm": ["2i"]}, {"point": "intermediate 1", "what": "an adduct", "molecules": "Si₄H₉ClF⁻ + HF + 2 H₂O", "free_energy_at_25_C_kJ_per_mol": {"ωB97M-V": -2.7, "PBE0-D3(BJ)": 8.4, "r²SCAN-D4": 3.9, "LC-ωPBE-D3(BJ)": 10.0, "CCSD(T)": 6.5, "ωB97M-V in C-PCM": -10.5}, "energy_without_thermal_terms_by_ωB97M-V_kJ_per_mol": -77.1, "centre": "Si2", "centre's_charge": 0.47, "centre's_neighbours": [{"atoms": "Si2–Cl5", "group": "Cl, which leaves", "length_ang": 2.716, "bond_order": 0.25, "charge": -0.71, "hydrogen_bonds_accepted": 0}, {"atoms": "Si2–Si1", "group": "SiH₃", "length_ang": 2.339, "bond_order": 0.97, "charge": 0.4, "angle_from_the_leaving_atom": 80}, {"atoms": "Si2–Si3", "group": "SiH₃", "length_ang": 2.34, "bond_order": 0.97, "charge": 0.39, "angle_from_the_leaving_atom": 79}, {"atoms": "Si2–Si4", "group": "SiH₃", "length_ang": 2.339, "bond_order": 0.97, "charge": 0.39, "angle_from_the_leaving_atom": 79}, {"atoms": "Si2–F6", "group": "F", "length_ang": 1.728, "bond_order": 0.46, "charge": -0.62, "hydrogen_bonds_accepted": 1, "angle_from_the_leaving_atom": 180}]}, {"point": "held point 1", "what": "No clearly lower saddle was found for this part, in which Si2–Cl5 breaks. So B3LYP-D4 held that bond at a series of lengths, and relaxed each structure from its neighbour, starting from an arrangement that the learned potential had searched for. All of that scan lies under a minimum with the bond whole, in another arrangement, so this is that minimum, with the bond held. Any barrier between the two arrangements isn't counted.", "scan's_lengths_ang": [2.72, 2.73, 2.88], "scan's_B3LYP-D4_energies_above_a_minimum_with_the_bond_whole_kJ_per_mol": [-3.3, -3.4, -5.3], "free_energy_at_25_C_kJ_per_mol": {"ωB97M-V": -2.2, "PBE0-D3(BJ)": 8.9, "r²SCAN-D4": 4.4, "LC-ωPBE-D3(BJ)": 10.5, "CCSD(T)": 7.0, "ωB97M-V in C-PCM": -10.0}, "energy_without_thermal_terms_by_ωB97M-V_kJ_per_mol": -77.1, "centre": "Si2", "centre's_charge": 0.47, "centre's_neighbours": [{"atoms": "Si2–Cl5", "group": "Cl, which leaves", "length_ang": 2.716, "bond_order": 0.25, "charge": -0.71, "hydrogen_bonds_accepted": 0}, {"atoms": "Si2–Si1", "group": "SiH₃", "length_ang": 2.339, "bond_order": 0.97, "charge": 0.4, "angle_from_the_leaving_atom": 80}, {"atoms": "Si2–Si3", "group": "SiH₃", "length_ang": 2.34, "bond_order": 0.97, "charge": 0.39, "angle_from_the_leaving_atom": 79}, {"atoms": "Si2–Si4", "group": "SiH₃", "length_ang": 2.339, "bond_order": 0.97, "charge": 0.39, "angle_from_the_leaving_atom": 79}, {"atoms": "Si2–F6", "group": "F", "length_ang": 1.728, "bond_order": 0.46, "charge": -0.62, "hydrogen_bonds_accepted": 1, "angle_from_the_leaving_atom": 180}]}, {"point": "the products' complex", "molecules": "Si₄H₉F + Cl⁻ + HF + 2 H₂O", "free_energy_at_25_C_kJ_per_mol": {"ωB97M-V": -14.8, "PBE0-D3(BJ)": -4.0, "r²SCAN-D4": -10.3, "LC-ωPBE-D3(BJ)": -1.7, "CCSD(T)": -7.7, "ωB97M-V in C-PCM": -17.2}, "energy_without_thermal_terms_by_ωB97M-V_kJ_per_mol": -88.0, "centre": "Si2", "centre's_charge": 0.52, "centre's_neighbours": [{"atoms": "Si2–Cl5", "group": "Cl, which leaves", "length_ang": 2.98, "bond_order": 0.14, "charge": -0.66, "hydrogen_bonds_accepted": 2}, {"atoms": "Si2–Si1", "group": "SiH₃", "length_ang": 2.348, "bond_order": 0.97, "charge": 0.38}, {"atoms": "Si2–Si3", "group": "SiH₃", "length_ang": 2.349, "bond_order": 0.97, "charge": 0.39}, {"atoms": "Si2–Si4", "group": "SiH₃", "length_ang": 2.348, "bond_order": 0.97, "charge": 0.39}, {"atoms": "Si2–F7", "group": "F", "length_ang": 1.682, "bond_order": 0.53, "charge": -0.62, "hydrogen_bonds_accepted": 0}]}], "barrier": {"at_25_C_kJ_per_mol": {"ωB97M-V": 24.9, "PBE0-D3(BJ)": 34.9, "r²SCAN-D4": 27.4, "LC-ωPBE-D3(BJ)": 35.0, "CCSD(T)": 33.8, "ωB97M-V in C-PCM": 26.8}, "range_over_the_methods_kJ_per_mol": 10.1, "that_range_as_percent_of_ωB97M-V's_barrier": 41, "by_ωB97M-V_it_runs": "from the separate reactants to the reactants' complex", "its_parts_by_ωB97M-V_kJ_per_mol": {"energy_in_a_vacuum": -110.5, "the_continuum": 67.3, "zero_point_energy": 10.9, "thermal_enthalpy": 0.0, "minus_T_times_entropy": 57.2}, "the_same_rise_by_the_structures'_B3LYP-D4_kJ_per_mol": 40.7}, "rates": [{"celsius": 25, "barrier_by_ωB97M-V_kJ_per_mol": 24.9, "log10_of_the_rate_per_second_with_1_mol_per_L_of_etchant": {"ωB97M-V": 8.4, "PBE0-D3(BJ)": 6.7, "r²SCAN-D4": 8.0, "LC-ωPBE-D3(BJ)": 6.7, "CCSD(T)": 6.9, "ωB97M-V in C-PCM": 8.1}}, {"celsius": 80, "barrier_by_ωB97M-V_kJ_per_mol": 35.3, "log10_of_the_rate_per_second_with_1_mol_per_L_of_etchant": {"ωB97M-V": 7.6, "PBE0-D3(BJ)": 6.2, "r²SCAN-D4": 7.3, "LC-ωPBE-D3(BJ)": 6.1, "CCSD(T)": 6.3, "ωB97M-V in C-PCM": 7.4}}], "net_reaction": {"about": "That bond's reaction with the neutral reagent, between separate molecules in the continuum with no explicit water, each at 1 mol/L but for water, which is pure. Against eight measured equilibria, ωB97M-V's net reactions are 28 kJ/mol (109%) too favourable for the four in which HF replaces a borate's OH, and 6 (47%) off on average for the rest. Against the NBS tables (Wagman et al., J. Phys. Chem. Ref. Data 11, Suppl. 2, 1982), ωB97M-V in SMD hydrates a lone HF 14 kJ/mol (43%) too weakly, and a water 4 kJ/mol (16%) too strongly, which by itself makes the side with HF too high.", "smiles": "F + [SiH3][Si]([SiH3])([SiH3])Cl >> Cl + F[Si]([SiH3])([SiH3])[SiH3]", "free_energy_at_25_C_kJ_per_mol": {"ωB97M-V": -9.4, "PBE0-D3(BJ)": -1.6, "r²SCAN-D4": -11.5, "LC-ωPBE-D3(BJ)": -6.6, "CCSD(T)": -6.7, "ωB97M-V in C-PCM": -12.8}, "energy_without_thermal_terms_by_ωB97M-V_kJ_per_mol": -3.2}, "starts_in_the_search": 10869, "doubts": ["Some of these results are doubtful; see the notes after them."], "series": ["Si–Cl, with H or SiH₃ on the centre, in which what changes is the number of SiH₃ groups on the centre", "Si(SiH₃)₃–Cl with each etchant"], "structures_ang": {"the separate cluster": ["Si 0.657 1.879 1.065", "Si -0.379 0.236 -0.254", "Si 1.070 -0.647 -1.876", "Si -1.388 -1.443 1.040", "Cl -1.948 1.209 -1.313", "H -0.328 2.460 2.014", "H 1.196 2.957 0.197", "H 1.770 1.257 1.828", "H 1.616 0.451 -2.715", "H 2.188 -1.349 -1.195", "H 0.336 -1.608 -2.739", "H -2.103 -2.399 0.157", "H -0.334 -2.166 1.799", "H -2.352 -0.836 1.992"], "the reactants' complex": ["Si 2.867 -0.565 -0.355", "Si 0.905 -0.253 -1.598", "Si -0.846 -1.716 -1.069", "Si 0.280 1.992 -1.848", "Cl 1.480 -0.850 -3.618", "F 0.179 0.404 0.683", "F 0.504 -0.734 2.697", "O -2.201 -0.349 3.472", "O -2.293 1.295 1.186", "H 3.237 0.682 0.363", "H 3.999 -0.944 -1.243", "H 2.684 -1.650 0.645", "H -0.543 -2.477 0.170", "H -1.066 -2.697 -2.168", "H -2.112 -0.964 -0.871", "H 1.027 2.857 -0.900", "H 0.568 2.464 -3.230", "H -1.175 2.161 -1.601", "H 0.384 -0.242 1.802", "H -2.365 0.239 2.701", "H -1.262 -0.591 3.360", "H -1.385 1.005 0.931", "H -2.866 0.933 0.492"], "saddle 1": ["Si -2.067 -1.188 1.764", "Si -0.533 0.542 1.397", "Si -0.876 2.010 -0.394", "Si 1.632 0.276 2.246", "Cl -1.160 1.927 3.082", "F 0.060 -0.751 -0.239", "F -1.173 -1.725 -2.022", "O 2.280 -0.130 -1.669", "O 0.873 -1.050 -3.936", "H -2.988 -1.308 0.601", "H -2.887 -0.968 2.984", "H -1.349 -2.483 1.913", "H -1.800 1.403 -1.388", "H 0.418 2.280 -1.077", "H -1.449 3.313 0.037", "H 1.546 -0.154 3.668", "H 2.341 1.584 2.209", "H 2.451 -0.719 1.508", "H -0.679 -1.315 -1.256", "H 2.315 0.839 -1.667", "H 1.518 -0.348 -1.086", "H 1.446 -0.692 -3.222", "H 0.079 -1.341 -3.453"], "intermediate 1": ["Si 0.020 2.661 2.288", "Si 0.178 0.939 0.713", "Si -1.147 1.142 -1.204", "Si 2.282 -0.044 0.441", "Cl 1.490 2.922 -0.598", "F -0.655 -0.332 1.538", "F -3.183 -3.241 -0.359", "O -0.862 -2.720 0.173", "O 0.433 -2.237 -2.176", "H -0.722 2.201 3.501", "H 1.362 3.107 2.744", "H -0.716 3.832 1.746", "H -0.372 0.882 -2.445", "H -1.759 2.493 -1.299", "H -2.270 0.156 -1.175", "H 3.366 0.760 1.059", "H 2.319 -1.396 1.076", "H 2.596 -0.244 -1.001", "H -2.226 -3.012 -0.142", "H -0.811 -1.909 0.720", "H -0.370 -2.508 -0.662", "H 1.204 -1.651 -2.123", "H -0.156 -1.803 -2.814"], "held point 1": ["Si 0.020 2.661 2.288", "Si 0.178 0.939 0.713", "Si -1.147 1.142 -1.204", "Si 2.282 -0.044 0.441", "Cl 1.490 2.922 -0.598", "F -0.655 -0.332 1.538", "F -3.183 -3.241 -0.359", "O -0.862 -2.720 0.173", "O 0.433 -2.237 -2.176", "H -0.722 2.201 3.501", "H 1.362 3.107 2.744", "H -0.716 3.832 1.746", "H -0.372 0.882 -2.445", "H -1.759 2.493 -1.299", "H -2.270 0.156 -1.175", "H 3.366 0.760 1.059", "H 2.319 -1.396 1.076", "H 2.596 -0.244 -1.001", "H -2.226 -3.012 -0.142", "H -0.811 -1.909 0.720", "H -0.370 -2.508 -0.662", "H 1.204 -1.651 -2.123", "H -0.156 -1.803 -2.814"], "the products' complex": ["Si 0.697 -1.723 0.572", "Si 2.012 0.160 0.083", "Si 1.835 0.927 -2.130", "Si 1.948 1.844 1.718", "Cl -0.759 1.243 -0.085", "F -3.925 -1.720 -0.257", "F 3.586 -0.423 0.179", "O -2.888 -0.371 1.483", "O -2.328 -0.498 -2.291", "H 1.591 -2.896 0.805", "H -0.217 -2.074 -0.543", "H -0.105 -1.528 1.808", "H 1.567 2.387 -2.192", "H 0.779 0.208 -2.886", "H 3.129 0.683 -2.835", "H 3.282 1.924 2.386", "H 1.668 3.180 1.133", "H 0.945 1.555 2.774", "H -1.796 0.051 -1.678", "H -2.179 0.167 1.044", "H -3.497 -1.182 0.483", "H -2.928 -0.986 -1.698", "H -2.418 -0.929 2.125"]}, "notes_on_the_results": {"doubts": ["The highest point of the climb is the reactants' complex, and no saddle, so the barrier is only a rough one."]}, "run_times": ["search by a learned potential (OrbMol-v2) plus a model of solvation, 6 runs (9 to 23 atoms): 19 to 1,260 s each on 16 vCPUs (AMD EPYC, Intel Xeon).", "convergence of saddles, with the descents to their ends, by B3LYP-D4 in C-PCM water, in PySCF, 2 runs (23 atoms): 406 to 773 s each on 8 vCPUs (AMD EPYC).", "relaxation of the lowest candidates by B3LYP-D4 in C-PCM water, in PySCF, 3 runs (23 atoms): 337 to 682 s each on 8 vCPUs (AMD EPYC, Intel Xeon).", "vibrations by B3LYP-D4 in C-PCM water, in PySCF, 7 runs (14 to 23 atoms): 146 to 677 s each on 16 vCPUs (AMD EPYC, Intel Xeon).", "def2-TZVPD single points in PySCF, in four functionals in SMD water, and in ωB97M-V also in C-PCM and a vacuum, 11 runs (2 to 23 atoms): 9 to 696 s each on 4 vCPUs (AMD EPYC).", "relaxed scan of a bond by B3LYP-D4 in C-PCM water, in PySCF (23 atoms): 121 s on 8 vCPUs (AMD EPYC).", "relaxation of the lowest candidates by B3LYP-D4 in C-PCM water, in PySCF, 7 runs (2 to 14 atoms): 12 to 82 s each on 4 vCPUs (AMD EPYC).", "vibrations by B3LYP-D4 in C-PCM water, in PySCF, 5 runs (2 to 9 atoms): 7 to 95 s each on 4 vCPUs (AMD EPYC).", "search by a learned potential (OrbMol-v2) plus a model of solvation, 2 runs (2 atoms): 9 to 11 s each on 4 vCPUs (AMD EPYC)."]}